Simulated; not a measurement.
{"formula": "Pd2CuSn4", "space_group": "R-3m", "property": "relaxed structure and formation energy", "method": {"name": "r²SCAN", "program": "dft", "known_error": "On alloys and other crystals with few anions or none in our tests, it missed measured formation enthalpies by 0.05 eV per atom and volumes by 1.5% on average. Its competing phases and elements may have used any of our builds. Put on one zero, their energies agreed within 0.13 meV per atom in nine of ten, but about one magnetic run in fifty ended in another state."}, "notes": ["A learned potential took the relaxation's first steps, and DFT finished it. No distortion of lower symmetry was looked for, except any that an order of spins or orbitals brings, so the crystal may be unstable against one.", "The values with spin–orbit coupling rest on a further run, with no atom moved. All the others leave it out.", "The hull is built from a list of measured and predicted phases of these elements, in the same method. Most of those were relaxed by a learned potential and then loosely by DFT, which in a few left the potential's cell as it was.", "In our tests the cohesive energies of 22 transition metals missed by 0.4 eV per atom on average, and a compound carries its elements' errors in proportion.", "The states at the Fermi level are averaged over about 0.1 eV.", "A label such as Sn1 counts that element's sites, in the structure's order.", "The formation energy is relative to fcc Pd (ferromagnetic in r²SCAN, unlike the real metal; the moments lower that metal by about 10 meV per Pd atom), fcc Cu and grey Sn.", "Our list of phases has no other structure of this formula, so none was compared.", "r²SCAN puts grey tin, the reference for Sn, about 0.1 eV per atom too far below white tin, the metal (against the real difference in Mehl et al., arXiv:2010.07168). So a metal's formation energy can be about 0.1 eV too high for each Sn atom, as our fit to measured intermetallics also finds, with a wide scatter. That changes its energy above the hull only where elemental Sn is a competing phase."], "structure": {"cell": {"a": 4.301, "c": 27.224}, "sites": [["Pd", "6c", 0, 0, 0.0953], ["Cu", "3a", 0, 0, 0], ["Sn", "6c", 0, 0, 0.2003], ["Sn", "6c", 0, 0, 0.379]], "relaxed_in": "r²SCAN", "before_relaxation": {"source": "a calculated one from the Alexandria database", "space_group": "R-3m", "cell": {"a": 4.357, "c": 27.592}, "sites": [["Pd", "6c", 0, 0, 0.0954], ["Cu", "3a", 0, 0, 0], ["Sn", "6c", 0, 0, 0.2004], ["Sn", "6c", 0, 0, 0.3786]]}}, "values": {"formation_energy_eV_per_atom": -0.264, "energy_above_hull_meV_per_atom": 26, "cohesive_energy_eV_per_atom": 3.85, "band_gap_eV": 0.0, "states_at_fermi_level_per_eV_per_atom": 0.38, "unenhanced_sommerfeld_coefficient_mJ_per_K2_per_mol_of_atoms": 0.9, "density_g_per_cm3": 8.58, "volume_Å3_per_atom": 20.77, "magnetic_order": "none", "formation_energy_with_spin_orbit_eV_per_atom": -0.259, "band_gap_with_spin_orbit_eV": 0.0, "states_at_fermi_level_with_spin_orbit_per_eV_per_atom": 0.38, "dimensions_of_bonding": 3, "is_polar": false, "nearest_neighbours_Å": {"Pd–Cu": 2.6, "Pd–Sn": 2.69, "Cu–Sn": 2.78}, "neighbours": {"Pd": "1 Cu at 2.60 Å and 7 Sn (3 at 2.69, 3 at 2.83 and 1 at 2.86 Å)", "Cu": "2 Pd at 2.60 Å and 6 Sn at 2.78 Å", "Sn1": "4 Pd (3 at 2.69 and 1 at 2.86 Å) and 6 Sn (3 at 3.09 and 3 at 3.44 Å)", "Sn2": "3 Cu at 2.78 Å, 3 Pd at 2.83 Å and 6 Sn (3 at 3.44 and 3 at 3.51 Å)"}, "lowest_mixture_of_other_formulas": [{"formula": "PdSn2", "space_group": "Fm-3m", "share_of_atoms": 0.857, "formation_energy_eV_per_atom": -0.338, "structure_is_by_analogy": true}, {"formula": "Cu", "share_of_atoms": 0.143}], "energy_above_that_mixture_meV_per_atom": 26}, "notes_on_the_results": {"notes": ["The PdSn₂ in the mixture lies 7 meV per atom below a measured form, which is in space group I4_1/acd (COD 1536200).", "The relaxed crystal is itself among the listed phases, one from Alexandria.", "No lower state came from starting with parallel or opposed spins."]}, "run_times": {"relaxation_and_ground_state": ["The learned potential PET-MAD, first guess at the structure, which DFT may not use (7 atoms): 11 s on 4 vCPUs (Intel Xeon).", "r²SCAN single point, 9 runs: from 10 s (7 atoms, 256 k-points, spin-polarised, light settings) to 31 s (14 atoms, 128 k-points, spin-polarised, light settings) on 4 vCPUs (Intel Xeon), summing to 2.5 min.", "r²SCAN single point, 2 runs (14 atoms, 128 k-points, spin-polarised, light settings): 17 to 19 s each on 16 vCPUs (Intel Xeon).", "r²SCAN relaxation (7 atoms, 338 k-points, 7 steps): 26 s on 4 vCPUs (Intel Xeon).", "r²SCAN single point with band energies (7 atoms, 392 k-points, bands at 156 k-points): 28 s on 4 vCPUs (Intel Xeon).", "r²SCAN single point with density of states (7 atoms, 196 k-points, 1,568-point k-mesh for the density of states): 15 s on 4 vCPUs (Intel Xeon).", "r²SCAN+SOC single point with density of states (7 atoms, 196 k-points, 1,568-point k-mesh for the density of states): 37 s on 16 vCPUs (Intel Xeon).", "Together these used 35 vCPU-minutes."]}}